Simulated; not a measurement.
{"formula": "CsNbB2O6", "space_group": "Pmn2_1", "property": "point defect", "of": {"defect": "O vacancy", "site": ["O", "2a", 0, 0.937, 0.3889]}, "method": {"name": "DD-RSH-CAM supercell at one k-point, with the atoms held where r²SCAN left them after a search in PBEsol, and corrected for its size", "program": "VASP 6.6.1, with our DFT code for the band gap and the permittivities, and pydefect 0.10.1 for the correction", "known_error": "Seven anion vacancies' levels were 0.2 eV from measured ones on average."}, "notes": ["VASP then ran DD-RSH-CAM on three of the defect's structures and on the perfect cell, with the atoms held. Those are the states that were stable in r²SCAN or might become so, and the hybrid hasn't tested any other charge. The valence-band top is the perfect cell's highest level, moved by r²SCAN's step from its k-point to the true top, and the gap of 6.8 eV is DD-RSH-CAM's by our DFT code. DD-RSH-CAM's share of exact exchange falls from 100% at short range to 31% at long range, which is the inverse of the crystal's electronic permittivity, and is half way between at 0.4 Å. Where a band edge is made of d levels whose shell isn't full, DD-RSH-CAM's gap can be far too wide: by 1 to 3 eV in the monoxides from MnO to NiO (Liu et al., 2020, J. Phys.: Condens. Matter 32, 015502). In our tests it is 0.7 eV too wide in TiO₂, whose shell is empty, and in LiCoO₂, whose cobalt has no moment, it is 6.5 eV where HSE06 gives 4.2.", "The remaining notes are on the crystal's structure and ground state.", "In a wide-gap oxide of Ti, V, Nb, Ta, Mo or W, the gap in r²SCAN is typically 0 to 15% below the measured edge of absorption, by our tests."], "caution": "Some of these results are doubtful; see the notes after them.", "structure": {"cell": {"a": 7.579, "b": 3.996, "c": 9.766}, "sites": [["Cs", "2a", 0, 0.0305, 0], ["Nb", "2a", 0, 0.3859, 0.3897], ["B", "4b", 0.1632, 0.5111, 0.678], ["O", "2a", 0, 0.5346, 0.7439], ["O", "2a", 0, 0.937, 0.3889], ["O", "4b", 0.1765, 0.4408, 0.5429], ["O", "4b", 0.191, 0.4346, 0.2551]], "relaxed_in": "r²SCAN", "starting_structure": "a measured one from the Crystallography Open Database"}, "values": {"host_band_gap_eV": 6.82, "stable_charges": [2, 1, 0], "further_charges_may_be_stable": true, "transition_levels": [{"charges": "+2/+1", "above_valence_band_eV": 5.05, "below_conduction_band_eV": 1.77}, {"charges": "+1/0", "above_valence_band_eV": null, "below_conduction_band_eV": null}]}, "ground_state": {"method": "r²SCAN", "program": "our DFT code", "energy_above_hull_meV_per_atom": 0, "magnetic_order": "none"}, "notes_on_the_results": {"notes": ["Charges from +2 to 0 were calculated, in a supercell of 80 atoms whose images lie 11.0 Å apart. There, at one mean-value k-point, away from Γ, VASP relaxed eight defect structures with PBEsol, and then, with r²SCAN, the best at each charge that the defect held. A relaxation stops, often at its first step in the second functional, once it is predicted to gain under 4 meV more in the first or 8 meV in the second, and that gain is counted. One that runs out of steps may have up to 50 meV left. The size correction (after Kumagai and Oba) uses a static permittivity of 8.4 to 10.6 by axis. Of three sites it is on the one that is lowest at a charge of +2, by 2.36 and 2.74 eV in PBEsol. Its other charges were started only there, and on another site its levels may differ. Of the four sites that O has, only three were calculated.", "As the Fermi level rises through the gap, the defect's charge goes from +2 to +1, then 0. (+2/+1) lies 5.05 eV above the valence-band top and 1.77 eV below the conduction-band bottom. (+1/0) isn't settled: at a charge of 0, a further electron may well be held like the one before it, but this method can't show by how much. It isn't known whether the defect can turn negative.", "Counting from the valence-band top, the study from r²SCAN's energies, in HSE06's gap of 4.8 eV, has (+2/+1) at 3.49 eV; (+1/0) not settled. That puts (+2/+1) 1.33 eV below HSE06's conduction-band bottom. That study's energy at a charge of +1 isn't plain r²SCAN's, whose self-interaction tends to spread a carrier. The trapped electron's energy is taken from its orbital, as calculated in the same structure without that carrier.", "At a charge of +2, its nearest Nb (at first 1.79 Å away) moves about 0.6 Å outwards. At a charge of +1, with one unpaired electron and 67% of the atoms' spin on one Nb, its nearest Nb (at first 1.79 Å away) moves about 0.5 Å outwards.", "At a charge of +1, DD-RSH-CAM leaves a force of 2.5 eV/Å, net of any in the perfect cell, on an atom, so that state might gain up to some tenths of an eV by relaxing. With self-interaction taken out, the study in r²SCAN traps an electron 1.33 eV from the conduction-band bottom, at a charge of +1. Methods can differ by half an eV or more on such a carrier, even on one structure."]}, "run_times": {"this_property": ["Our DFT code, r²SCAN DFPT permittivity and Born charges with their ground state (20 atoms, 36 k-points, further k-points of its own for the field's response): 16 s on 16 vCPUs (AMD EPYC).", "Our DFT code, RPA@r²SCAN dielectric matrix at one q-point with its ground state (20 atoms, 2 k-points, 1,234 empty bands, 150 eV screening cutoff): 23 s on 16 vCPUs (AMD EPYC).", "Our DFT code, DD-RSH-CAM single point (20 atoms, 20 k-points): 61 s on 16 vCPUs (Intel Xeon).", "Our DFT code, DD-RSH-CAM's screened stand-in single point with band energies (20 atoms, 20 k-points, bands at 4 k-points): 1.8 min on 16 vCPUs (AMD EPYC).", "Our DFT code, r²SCAN single point (20 atoms, 36 k-points): 16 s on 4 vCPUs (Intel Xeon).", "Our DFT code, HSE06 single point with band energies (20 atoms, 20 k-points, bands at 4 k-points): 45 s on 16 vCPUs (AMD EPYC).", "Our DFT code, r²SCAN single point with band energies (20 atoms, 72 k-points, bands at 4 k-points): 23 s on 4 vCPUs (AMD EPYC).", "Our DFT code, r²SCAN DFPT Γ-point phonons, permittivity and Born charges with their ground state (20 atoms, 36 k-points, further k-points of its own for the field's response): 57 s on 16 vCPUs (AMD EPYC).", "pydefect, finite-size charge corrections, 16 runs: 2 to 6 s each on 4 vCPUs (AMD EPYC), summing to 43 s.", "Its runs, timed or not, include those on the perfect crystal, and the semilocal search for the defect's structures."]}}